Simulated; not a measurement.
{"material": "amorphous In₄₅Sn₄₀W₁₅ oxide", "family": "amorphous oxide semiconductors", "design": {"base": "In", "second": "W", "second_percent": 15, "third": "Sn", "third_percent": 40, "fourth": null, "fourth_percent": 0}, "nominal_atomic_percent": {"In": 15.38, "O": 65.81, "Sn": 13.68, "W": 5.13}, "method": "The learned potential PET-MAD-S 1.6 cooled 6 melts of about 101 atoms (starting temperature 3500 to 3800 K) at 78 to 84 K/ps, with its pressure corrected to DFT's, to 45% of their starting temperature, and then to 300 K in a few ps. r²SCAN+rVV10 then relaxed each glass's atoms and volume at 0 K. Springs kept the hot anions from pairing. So fast a quench leaves more disorder than a real glass has, and the composition may really crystallise or unmix. VASP then calculated the cells in r²SCAN+rVV10 at one k-point, without spin. A cell counts as relaxed if no force is over 0.15 eV/Å. A learned potential proposes how the ions follow a strain or a field, and directions in which it slides are pinned. That can leave one cell's modulus a fifth too high. The moduli are Voigt's averages, an upper bound. Neighbours are counted within 1.32 times the cation's usual distance to its three nearest anions, and their means are over the cations. The mean bond length averages each kind of bond's median. The formation energy is from the elements' crystals and molecules, whose runs had their own cutoff and k-meshes, with no correction. The electrons' responses are plain r²SCAN's. ε∞ is from our DFT code, by perturbation theory on a 3×3×3 mesh, with the cells as VASP had relaxed them. The ions' part of κ is VASP's, with Born charges from a finite field at one k-point. The spectrum is VASP's, of independent electrons on a 3×3×3 mesh, with the empty bands raised by HSE06's shift. Tauc's line is fitted where α is 30,000 to 200,000 per cm, and no gap is given where it ends well below the cells' lowest transitions. The index is at 633 nm, from our DFT code's ε∞, with that spectrum's dispersion.", "check_against_measurements": {"summary": "Against measurements on dense films and bulk glasses of oxides and oxynitrides, this method's mean error, and its root-mean-square error in a change, were: density 1% low and 5% (45 cases); Young's modulus 18% low and 21% (29 cases); index 1% high and 3% (34 cases); dielectric constant κ 3% low and 37% (76 cases); Tauc gap 13% low and 23% (31 cases, and 1 with no value). Over amorphous materials of all sorts, they were 1% high and 2% for 50 bond lengths, and 1% high and 13% for 53 coordination numbers. No formation energy or thermal conductivity was compared. Those cases had ε∞ from VASP's finite field at one k-point, so the index and κ with our DFT code's ε∞ haven't been compared with measurements.", "properties": {"density": {"bar": "met", "least_change_taken_as_resolved": "12%"}, "Young's modulus": {"bar": "missed, with an error in a change of 21% (23% among films), against a bar of 11% and 64% for predicting no change", "least_change_taken_as_resolved": "26%"}, "refractive index": {"bar": "missed, with an error in a change of 4.1% among films, against a bar of 3.5% and 19% for predicting no change", "least_change_taken_as_resolved": "7%"}, "dielectric constant κ": {"bar": "missed, with an error in a change of 37% (45% among films), against a bar of 15% and 90% for predicting no change", "least_change_taken_as_resolved": "57%"}, "mean bond length": {"bar": "missed, with an error in a change of 2.7% among films, against a bar of 2% and 22% for predicting no change", "least_change_taken_as_resolved": "4%"}, "mean coordination number": {"bar": "missed, with an error in a change of 13% (15% among films), against a bar of 10% and 69% for predicting no change", "least_change_taken_as_resolved": "17%"}}}, "density_g_per_cm3": {"mean": 6.779, "standard_error": 0.044, "cells": 6}, "youngs_modulus_gpa": {"mean": 99.25, "standard_error": 3.474, "cells": 6}, "refractive_index": {"mean": 2.112, "standard_error": 0.013, "cells": 4}, "static_dielectric_constant": {"mean": 15.693, "standard_error": 0.701, "cells": 4}, "tauc_gap_ev": {"mean": 3.056, "standard_error": 0.13, "cells": 4}, "mean_coordination": {"mean": 5.697, "standard_error": 0.029, "cells": 6}, "mean_bond_length_angstrom": {"mean": 2.075, "standard_error": 0.004, "cells": 6}, "formation_energy_ev_per_atom": {"mean": -1.865, "standard_error": 0.006, "cells": 6}, "reuss_lower_bound_on_youngs_modulus_gpa": 84.026, "neighbours": {"In": {"O": {"number": 5.777, "median_distance_angstrom": 2.154}}, "O": {"In": {"number": 1.358, "median_distance_angstrom": 2.154}, "Sn": {"number": 1.2, "median_distance_angstrom": 2.06}, "W": {"number": 0.405, "median_distance_angstrom": 1.857}}, "Sn": {"O": {"number": 5.783, "median_distance_angstrom": 2.06}}, "W": {"O": {"number": 5.226, "median_distance_angstrom": 1.857}}}, "spectrum": {"note": "Near and below the gap it includes the defect states that so fast a quench leaves.", "photon_energy_ev": [2.1, 2.6, 3.1, 3.6, 4.1, 4.6, 5.1, 5.6, 6.1], "epsilon_2": [0.0, 0.001, 0.055, 0.284, 0.709, 1.295, 2.011, 2.718, 3.253]}, "notes_on_the_results": {"remarks": ["HSE06's highest filled and lowest empty levels at Γ, which may be a defect's, lie 2.84, 2.79, 2.70, 2.97 eV apart in the cells. It puts the six levels on each side of the gap 1.09 eV further apart, on average, than r²SCAN does.", "Tauc's line is fitted to the cells' mean r²SCAN spectrum of independent electrons, raised by that much, where α is 30,000 to 200,000 cm⁻¹. α first reaches 10,000 cm⁻¹ at 3.35 eV and 100,000 cm⁻¹ at 4.45 eV.", "The cells' own indices are 2.076, 2.117, 2.133, 2.123, and those cells' mean density is 6.747 g/cm³."]}, "run_times": ["r²SCAN response to a field in our DFT code, 4 runs (98 to 102 atoms): 31 to 36 s each on one H100."]}